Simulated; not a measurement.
{"formula": "CaSc2TiO6", "space_group": "R3", "property": "lattice thermal conductivity", "of": {"temperature_K": 600}, "method": {"name": "the phonons' Boltzmann equation with three-phonon, four-phonon and isotope scattering, and wave-like tunnelling between branches, on forces from r²SCAN", "program": "The DFT code, phono3py 4.13 and FourPhonon 1.3, with our own scripts for the force constants", "known_error": "In our test of r²SCAN near 300 K on 7 crystals with such strongly damped phonons, it was typically a factor of 1.4 from the measured value, and mostly too low."}, "notes": ["The crystal is taken as perfectly ordered, and any mixing of its elements on one kind of site, as in a solid solution, would usually lower the conductivity, and greatly if their masses differ widely.", "The conductivity is a mean over directions, for the perfect lattice as it is at 0 K, whether or not that survives to this temperature.", "The force constants were fitted to the forces in 142 randomly displaced supercells, with Born charges found by perturbation theory with r²SCAN.", "The strongest bonds set the cubic forces' share, which says little of a loosely held atom.", "The carriers' medians are weighted by the heat that each mode carries, and that of the free path needn't be the product of the other two. These medians follow whichever modes still carry the heat, so more scattering can raise them.", "Branches are counted from the lowest at each wavevector.", "The phonons' mesh has 1,089 wavevectors, and a listed mode's share of the heat is that of all its equivalent wavevectors together. The modes nearest Γ also stand for the longer waves that the mesh misses, so their shares, and those of the lowest frequencies, depend on the mesh.", "Tunnelling between branches is in the conductivity, and is left out of the shares of the heat and of the medians.", "An element's sites are numbered in the order in which the structure lists them.", "Wavevectors q are in the reciprocal axes of the conventional cell.", "The remaining notes are on the crystal's structure and ground state.", "In a wide-gap oxide of Ti, V, Nb, Ta, Mo or W, the gap in r²SCAN is typically 0 to 15% below the measured edge of absorption, by our tests."], "caution": "Some of these results are doubtful; see the notes after them.", "values": {"conductivity_W_per_m_K": 3.9, "conductivity_by_axis_W_per_m_K": {"a": 4.0, "b": 4.0, "c": 3.6}, "isotopically_pure_conductivity_W_per_m_K": 3.9, "conductivity_in_100_nm_grains_W_per_m_K": 3.1, "conductivity_by_axis_within_one_100_nm_grain_W_per_m_K": {"a": 3.2, "b": 3.2, "c": 2.9}, "frequency_below_which_heat_is_carried_in_100_nm_grains_cm-1": {"50%": 88, "90%": 238}, "percent_of_heat_by_the_lowest_three_branches_in_100_nm_grains": 77, "lattice_thermal_diffusivity_mm2_per_s": 1.2, "isochoric_heat_capacity_MJ_per_m3_K": 3.25, "heat_carriers": {"median_free_path_nm": 23, "median_speed_km_per_s": 4.3, "median_lifetime_ps": 4.1, "percent_of_heat_capacity_that_carries_half_the_heat": 0.37}, "frequency_below_which_heat_is_carried_cm-1": {"50%": 78, "90%": 204}, "percent_of_heat_by_frequency_cm-1": {"0 to 50": 22, "50 to 100": 46, "100 to 150": 14, "150 to 200": 7, "200 to 250": 4, "250 to 300": 3, "over 300": 4}, "percent_of_heat_by_branch": {"1": 24, "2": 33, "3": 25, "4": 4, "5": 3, "6": 2, "7 to 30": 9}, "modes_that_carry_the_most_heat": [{"branch": 3, "at": "q = (1/11, 0, 0)", "equivalent_wavevectors": 6, "frequency_cm-1": 58, "speed_km_per_s": 8.8, "lifetime_ps": 11, "percent_of_heat": 9.0}, {"branch": 2, "at": "q = (1/11, 0, 0)", "equivalent_wavevectors": 6, "frequency_cm-1": 32, "speed_km_per_s": 4.9, "lifetime_ps": 20, "percent_of_heat": 4.9}, {"branch": 2, "at": "q = (1/11, 0, 1/3)", "equivalent_wavevectors": 6, "frequency_cm-1": 47, "speed_km_per_s": 4.6, "lifetime_ps": 17, "percent_of_heat": 3.8}, {"branch": 1, "at": "q = (1/11, 0, 0)", "equivalent_wavevectors": 6, "frequency_cm-1": 26, "speed_km_per_s": 4.0, "lifetime_ps": 20, "percent_of_heat": 3.3}, {"branch": 2, "at": "q = (0, 1/11, 1/3)", "equivalent_wavevectors": 6, "frequency_cm-1": 48, "speed_km_per_s": 4.7, "lifetime_ps": 14, "percent_of_heat": 3.2}, {"branch": 1, "at": "q = (0, 1/11, 1/3)", "equivalent_wavevectors": 6, "frequency_cm-1": 43, "speed_km_per_s": 4.6, "lifetime_ps": 14, "percent_of_heat": 3.2}, {"branch": 3, "at": "q = (1/11, 0, 1/3)", "equivalent_wavevectors": 6, "frequency_cm-1": 83, "speed_km_per_s": 8.0, "lifetime_ps": 4.2, "percent_of_heat": 2.9}, {"branch": 3, "at": "q = (0, 0, 1/3)", "equivalent_wavevectors": 2, "frequency_cm-1": 62, "speed_km_per_s": 7.7, "lifetime_ps": 9.8, "percent_of_heat": 2.8}], "heat_capacity_weighted_anharmonic_linewidth_percent_of_frequency": 5.5, "cubic_forces_at_classical_thermal_displacements_percent_of_harmonic": 20, "four_phonon_percent_of_heat_carrying_phonons_scattering": 8, "tunnelling_percent_of_conductivity": 24}, "structure": {"cell": {"a": 5.356, "c": 14.302}, "sites": [["Ca", "3a", 0, 0, 0], ["Sc", "3a", 0, 0, 0.2195], ["Sc", "3a", 0, 0, 0.7236], ["Ti", "3a", 0, 0, 0.5177], ["O", "9b", 0.0182, 0.3345, 0.1246], ["O", "9b", 0.0786, 0.7088, 0.2828]], "relaxed_in": "r²SCAN", "starting_structure": "a calculated one from the Alexandria database"}, "ground_state": {"method": "r²SCAN", "program": "dft", "energy_above_hull_meV_per_atom": 74, "magnetic_order": "none"}, "notes_on_the_results": {"notes": ["The conductivity would be 6% higher without four-phonon scattering, and unchanged in the relaxation-time approximation.", "Our own correction for the longest sound waves, which phono3py's mesh samples poorly, gives 12% of the conductivity.", "The grains' walls are taken to scatter every phonon. The conductivity in grains includes 0.93 W/(m K) of tunnelling, which was calculated again with the walls' scattering added to the modes' widths. The values by axis within one grain include tunnelling.", "Tunnelling isn't calculated again for the mean values without four-phonon scattering and with one isotope of each element, but is held at 0.92 W/(m K).", "By the fitted force constants, the lowest optical mode at Γ is 167 cm⁻¹, moving the atoms mostly along c, with 51% of its kinetic energy on Ca, 22% on Sc (12% on Sc1), 14% on Ti and 13% on O; and the lowest mode of the waves that double the cell, at q = (1/2, 0, 1/2), is 88 cm⁻¹, with 41% of its kinetic energy on O (29% on O2 and 12% on O1), 24% on Sc (15% on Sc2), 23% on Ca and 12% on Ti. A mode can be low because its atoms are heavy, so these shares needn't show which atom is held most loosely.", "At 600 K its phonons are strongly damped. Heat then also shifts their frequencies, which is left out, and can change the value by a third or more.", "A separate calculation of its harmonic spectrum, by frozen waves, found no imaginary mode at its own wavevectors."]}, "run_times": {"this_property": ["Drawing of randomly displaced supercells: 5 s on 4 vCPUs (AMD EPYC).", "r²SCAN single point, 144 runs: from 7 s (30 atoms, 9 k-points) to 44 s (40 atoms, 12 k-points) on 4 vCPUs, summing to 47 min.", "r²SCAN single point, 2 runs (50 atoms, 12 k-points): 6 s each on 16 vCPUs (AMD EPYC).", "r²SCAN DFPT permittivity and Born charges with their ground state (10 atoms, 98 k-points, further k-points of its own for the field's response): 5 s on 16 vCPUs (AMD EPYC).", "phono3py and FourPhonon, phonon Boltzmann transport with three-phonon scattering and randomly sampled four-phonon processes, after a fit of force constants to given forces (10 atoms, 1,089 three-phonon q-points): 5.1 min on 16 vCPUs (AMD EPYC).", "Together these used 4.6 vCPU-hours."]}}